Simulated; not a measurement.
{"material": "amorphous Zn₇₆Ge₁₅Si₉ oxide", "family": "amorphous oxide semiconductors", "design": {"base": "Zn", "second": "Si", "second_percent": 9, "third": "Ge", "third_percent": 15, "fourth": null, "fourth_percent": 0}, "nominal_atomic_percent": {"Ge": 6.7, "O": 55.36, "Si": 4.02, "Zn": 33.93}, "method": "One cell of this glass, which learned potentials quenched from the melt and DFT then relaxed. One cell's values scatter about the glass's. Springs kept the hot anions from pairing. So fast a quench leaves more disorder than a real glass has, and the composition may really crystallise or unmix. VASP then calculated the cells in r²SCAN+rVV10 at one k-point, without spin. A cell counts as relaxed if no force is over 0.15 eV/Å. A learned potential proposes how the ions follow a strain or a field, and directions in which it slides are pinned. That can leave one cell's modulus a fifth too high. The moduli are Voigt's averages, an upper bound. Neighbours are counted within 1.32 times the cation's usual distance to its three nearest anions, and their means are over the cations. The mean bond length averages each kind of bond's median. The formation energy is from the elements' crystals and molecules, whose runs had their own cutoff and k-meshes, with no correction. The electrons' responses are plain r²SCAN's. The spectrum is of independent electrons on a finer mesh, with the empty bands raised by HSE06's shift. Tauc's line is fitted where α is 30,000 to 200,000 per cm, and no gap is given where it ends well below the cells' lowest transitions. The index is at 633 nm, from ε∞ in a finite field, with that spectrum's dispersion.", "check_against_measurements": {"summary": "Against measurements on dense films and bulk glasses of oxides and oxynitrides, this method's mean error, and its root-mean-square error in a change, were: density 1% low and 5% (45 cases); Young's modulus 18% low and 21% (29 cases); index 1% high and 3% (34 cases); dielectric constant κ 3% low and 37% (76 cases); Tauc gap 13% low and 23% (31 cases, and 1 with no value). Over amorphous materials of all sorts, they were 1% high and 2% for 50 bond lengths, and 1% high and 13% for 53 coordination numbers. No formation energy or thermal conductivity was compared.", "properties": {"density": {"bar": "met", "least_change_taken_as_resolved": "12%"}, "Young's modulus": {"bar": "missed, with an error in a change of 21% (23% among films), against a bar of 11% and 64% for predicting no change", "least_change_taken_as_resolved": "26%"}, "refractive index": {"bar": "missed, with an error in a change of 4.1% among films, against a bar of 3.5% and 19% for predicting no change", "least_change_taken_as_resolved": "7%"}, "dielectric constant κ": {"bar": "missed, with an error in a change of 37% (45% among films), against a bar of 15% and 90% for predicting no change", "least_change_taken_as_resolved": "57%"}, "mean bond length": {"bar": "missed, with an error in a change of 2.7% among films, against a bar of 2% and 22% for predicting no change", "least_change_taken_as_resolved": "4%"}, "mean coordination number": {"bar": "missed, with an error in a change of 13% (15% among films), against a bar of 10% and 69% for predicting no change", "least_change_taken_as_resolved": "17%"}}}, "atoms_in_the_cell": {"Ge": 7, "O": 56, "Si": 4, "Zn": 34}, "density_g_per_cm3": 4.86, "youngs_modulus_gpa": 78.14, "mean_coordination": 4.156, "mean_bond_length_angstrom": 1.926, "formation_energy_ev_per_atom": -1.77, "bulk_modulus_gpa": 89.961, "shear_modulus_gpa": 28.829, "failures": [], "structure_from_the_learned_potential": {"cubic_cell_side_angstrom": 10.871, "positions_angstrom": {"Ge": [[8.443, 4.76, 8.204], [0.644, 9.951, 1.141], [3.435, 6.115, 3.637], [0.502, 3.384, 2.166], [7.377, 3.374, 0.962], [8.601, 6.37, 1.735], [3.669, 0.365, 5.443]], "O": [[6.748, 8.178, 5.477], [10.722, 8.44, 9.063], [10.053, 6.62, 2.69], [7.096, 2.339, 5.066], [9.875, 10.376, 1.484], [2.214, 1.185, 5.895], [8.028, 5.361, 4.451], [0.23, 6.142, 5.619], [2.361, 5.76, 7.331], [8.457, 10.133, 6.095], [1.632, 2.512, 3.272], [10.295, 1.39, 5.978], [8.956, 7.341, 0.296], [4.811, 6.291, 4.699], [5.323, 6.491, 7.789], [3.669, 9.744, 4.552], [0.906, 10.644, 10.348], [7.329, 9.873, 0.595], [9.482, 4.888, 9.589], [0.101, 2.641, 0.612], [7.22, 1.359, 7.671], [4.227, 1.632, 4.271], [1.881, 10.555, 2.222], [1.536, 2.618, 8.904], [8.731, 8.767, 3.871], [9.173, 3.803, 6.938], [5.792, 3.82, 0.337], [10.091, 3.456, 3.375], [6.661, 10.301, 3.899], [4.085, 5.537, 2.099], [4.472, 8.603, 1.619], [2.231, 7.313, 3.304], [1.2, 8.303, 0.851], [7.263, 2.539, 2.467], [9.324, 10.709, 9.254], [0.479, 9.127, 4.837], [7.949, 2.17, 10.676], [2.972, 2.462, 0.791], [0.616, 10.602, 7.725], [2.568, 5.01, 4.766], [7.084, 7.055, 2.35], [1.146, 3.639, 6.207], [8.485, 4.68, 1.315], [6.831, 4.192, 8.559], [3.53, 4.815, 9.605], [4.764, 1.862, 9.325], [4.832, 0.353, 6.739], [4.279, 9.736, 9.941], [4.284, 3.466, 6.716], [5.936, 6.959, 10.449], [4.938, 0.686, 1.846], [1.36, 4.843, 1.642], [1.066, 5.669, 9.715], [3.049, 7.413, 9.422], [8.522, 6.369, 7.47], [6.816, 8.906, 8.578]], "Si": [[1.466, 5.21, 6.03], [10.793, 10.009, 9.044], [7.641, 9.404, 4.904], [2.47, 5.98, 9.0]], "Zn": [[6.711, 2.352, 9.188], [1.595, 1.625, 10.591], [0.252, 2.505, 4.734], [8.717, 0.433, 0.125], [3.031, 8.55, 0.173], [5.796, 2.193, 6.483], [4.598, 5.382, 6.47], [4.932, 8.017, 9.017], [0.942, 6.691, 1.892], [4.828, 2.053, 0.416], [8.29, 9.333, 2.144], [0.224, 3.875, 9.869], [6.949, 7.45, 7.25], [2.964, 2.995, 5.21], [0.877, 1.667, 7.341], [5.429, 10.111, 0.593], [3.042, 1.322, 2.488], [5.571, 5.294, 9.54], [8.122, 3.573, 3.863], [4.986, 9.627, 3.145], [3.432, 3.093, 8.492], [7.821, 10.419, 7.953], [6.15, 1.379, 3.548], [1.985, 9.226, 3.759], [4.56, 0.082, 8.572], [10.515, 10.334, 5.959], [6.678, 6.638, 4.265], [9.312, 5.451, 5.792], [5.369, 6.861, 1.381], [10.367, 7.636, 4.321], [3.121, 4.411, 0.793], [10.242, 6.77, 9.704], [7.488, 8.238, 10.273], [8.539, 2.002, 6.366]]}}, "structure_relaxed_by_dft": {"cubic_cell_side_angstrom": 10.852, "positions_angstrom": {"Ge": [[8.415, 4.744, 8.185], [0.635, 9.938, 1.144], [3.424, 6.099, 3.622], [0.492, 3.376, 2.164], [7.38, 3.377, 0.946], [8.59, 6.365, 1.765], [3.657, 0.363, 5.43]], "O": [[6.722, 8.179, 5.474], [10.668, 8.425, 9.038], [10.049, 6.593, 2.713], [7.082, 2.334, 5.051], [9.852, 10.378, 1.504], [2.2, 1.189, 5.87], [8.014, 5.362, 4.42], [0.221, 6.145, 5.622], [2.365, 5.758, 7.316], [8.458, 10.107, 6.099], [1.642, 2.524, 3.275], [10.277, 1.374, 5.974], [8.95, 7.332, 0.319], [4.795, 6.282, 4.692], [5.303, 6.498, 7.778], [3.675, 9.717, 4.54], [0.913, 10.618, 10.331], [7.329, 9.864, 0.593], [9.433, 4.865, 9.591], [0.086, 2.61, 0.616], [7.197, 1.348, 7.654], [4.223, 1.628, 4.252], [1.889, 10.546, 2.211], [1.53, 2.617, 8.898], [8.735, 8.74, 3.878], [9.152, 3.782, 6.923], [5.79, 3.824, 0.318], [10.07, 3.453, 3.385], [6.674, 10.287, 3.883], [4.079, 5.496, 2.092], [4.464, 8.577, 1.623], [2.221, 7.3, 3.285], [1.188, 8.288, 0.848], [7.252, 2.526, 2.442], [9.329, 10.723, 9.23], [0.508, 9.11, 4.836], [7.958, 2.182, 10.632], [2.973, 2.454, 0.796], [0.657, 10.575, 7.714], [2.547, 5.0, 4.752], [7.068, 7.067, 2.355], [1.131, 3.635, 6.214], [8.485, 4.676, 1.332], [6.789, 4.179, 8.503], [3.517, 4.809, 9.591], [4.749, 1.856, 9.308], [4.824, 0.359, 6.72], [4.257, 9.73, 9.93], [4.262, 3.468, 6.694], [5.936, 6.945, 10.432], [4.944, 0.676, 1.84], [1.342, 4.833, 1.608], [1.045, 5.653, 9.685], [3.029, 7.405, 9.416], [8.505, 6.357, 7.454], [6.79, 8.902, 8.577]], "Si": [[1.455, 5.203, 6.027], [10.788, 9.995, 9.024], [7.639, 9.389, 4.9], [2.456, 5.972, 8.984]], "Zn": [[6.691, 2.344, 9.167], [1.602, 1.614, 10.572], [0.254, 2.488, 4.735], [8.714, 0.447, 0.13], [3.022, 8.543, 0.181], [5.783, 2.211, 6.476], [4.57, 5.388, 6.466], [4.907, 8.013, 9.008], [0.933, 6.675, 1.871], [4.826, 2.049, 0.417], [8.279, 9.312, 2.146], [0.204, 3.856, 9.861], [6.935, 7.445, 7.244], [2.953, 2.997, 5.17], [0.872, 1.675, 7.333], [5.431, 10.083, 0.585], [3.051, 1.324, 2.486], [5.562, 5.287, 9.517], [8.103, 3.564, 3.85], [4.996, 9.605, 3.14], [3.422, 3.087, 8.467], [7.818, 10.398, 7.952], [6.145, 1.376, 3.531], [1.995, 9.21, 3.736], [4.562, 0.077, 8.547], [10.518, 10.303, 5.964], [6.657, 6.638, 4.266], [9.297, 5.417, 5.77], [5.361, 6.83, 1.377], [10.37, 7.617, 4.334], [3.105, 4.403, 0.767], [10.215, 6.753, 9.702], [7.485, 8.222, 10.259], [8.522, 1.97, 6.354]]}}, "run_times": ["melt and quench on the learned potential PET-MAD-S 1.6 (with VASP's single points, to correct its pressure), 6 runs (98 to 103 atoms): 2,303 to 4,551 s each on 16 vCPUs (AMD EPYC, Intel Xeon).", "r²SCAN+rVV10 relaxation in VASP, 6 runs (98 to 103 atoms): 579 to 2,364 s each on 16 vCPUs (AMD EPYC).", "r²SCAN response to a field in VASP, 4 runs (101 to 103 atoms): 2,551 to 3,553 s each on 16 vCPUs (AMD EPYC).", "r²SCAN+rVV10 force constants in VASP, 4 runs (101 to 103 atoms): 1,411 to 1,729 s each on 16 vCPUs (AMD EPYC).", "r²SCAN+rVV10 elastic constants in VASP, 6 runs (98 to 103 atoms): 1,710 to 2,770 s each on 16 vCPUs (AMD EPYC, Intel Xeon).", "HSE06 levels in VASP, 4 runs (101 to 103 atoms): 224 to 457 s each on 16 vCPUs (AMD EPYC, Intel Xeon).", "r²SCAN optical spectrum in VASP, 4 runs (101 to 103 atoms): 1,828 to 2,264 s each on 16 vCPUs (AMD EPYC, Intel Xeon).", "r²SCAN response to a field in VASP (again, by damped steps, as the Born charges had missed their sum rule) (103 atoms): 2,118 s on 16 vCPUs (Intel Xeon)."]}